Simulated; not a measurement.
{"material": "amorphous Sc₂Ti₂O₇ on GaN", "family": "amorphous insulators on GaN and silicon carbide", "design": {"channel": "GaN", "host": "Ti", "guest": "Sc", "share": 0.5, "nitrogen": 0}, "what": "one cell of amorphous Sc₂Ti₂O₇", "formula": "Sc20Ti20O70", "method": "Quenched from the melt with the learned potential PET-MAD, which also gave the vibrations, and relaxed with its cell in r²SCAN (our DFT code). The gap with vibrations is from one snapshot, so its difference from the gap at rest is noisy. A gap is at Γ. It passes over one filled level for every 20 anions, and up to as many empty ones that are spread over fewer than ten atoms. The optical permittivity is from r²SCAN in VASP.", "check_against_measurements": {"summary": "Barriers for holes were compared with 18 photoemission values from three groups, mostly of simple oxides on GaN. A change of insulator within one group's values was 0.63 eV off, against 1.03 eV for predicting no change, but among the metal oxides alone it was hardly better than predicting no change. Barriers for electrons failed the same check (1.6 eV off, no better than no change), and oxynitrides, the interface's own dipole and the other properties are unchecked.", "properties": {"barrier for holes": {"bar": "missed, with an error in a change of 0.63 eV, where 0.5 was allowed and predicting no change gives 1.03", "least_change_taken_as_resolved": "0.65 eV"}}, "failed": {"barrier for electrons": "an error in a change of 1.63 eV, against a bar of 0.50 and 1.60 for predicting no change"}}, "known_limit": "Against 12 measured cases on GaN and SiC, ten of this method's conduction edges were within about 0.8 eV, as often high as low. MgO's was about 3 eV too low, and that of an oxide of Al and Ti 1.5 eV too high. So a change in the barrier for electrons between insulators was no better than predicting none.", "caveats": ["By our own rule, a cell is partly crystallised if its cations' strongest Bragg peak is over half a perfect crystal's. Glassy ones have 0.15 to 0.4 of it, and some lie between.", "The hybrid's gaps of these glasses can miss those of real films by about 2 eV either way. Silica's is 9.9 eV against a measured 8.9 (Afanas'ev and Stesmans, 2000), and MgO's barriers on GaN are 2.3 eV for holes and 0.1 for electrons, against a measured 1.2 and 2.8 (Supardan and colleagues, 2019)."], "quench_ps": 14.1, "partly_crystallised": false, "density_g_cm3": 3.386, "optical_permittivity_zz": 4.167, "gap_ev": {"r2scan": 3.385, "hse06": 4.586, "dielectric_dependent_pbe0": 5.259, "dielectric_dependent_pbe0_with_vibrations": 5.293}, "cations": {"Sc": {"anions_around": 6.3, "median_bond_angstrom": 2.143}, "Ti": {"anions_around": 5.2, "median_bond_angstrom": 1.912}}, "largest_force_left_ev_angstrom": 0.162, "structure_from_learned_potential": {"lattice_angstrom": [[11.557, 0.0, 0.0], [0.0, 11.557, 0.0], [0.0, 0.0, 11.557]], "sites_fractional": [["O", 0.6078, 0.0922, 0.5374], ["Ti", 0.674, 0.6135, 0.9539], ["O", 0.7266, 0.4875, 0.2006], ["O", 0.7056, 0.8948, 0.424], ["O", 0.5055, 0.2358, 0.7284], ["Ti", 0.5443, 0.4552, 0.4149], ["Ti", 0.862, 0.4961, 0.0815], ["Ti", 0.8163, 0.2994, 0.9213], ["Ti", 0.3616, 0.2038, 0.0202], ["O", 0.5412, 0.7473, 0.2402], ["Sc", 0.4759, 0.2293, 0.3112], ["O", 0.2221, 0.4434, 0.8802], ["O", 0.7273, 0.4632, 0.9801], ["O", 0.2096, 0.2211, 0.0685], ["O", 0.841, 0.6381, 0.3665], ["O", 0.3044, 0.3032, 0.3245], ["Sc", 0.3275, 0.326, 0.744], ["O", 0.3457, 0.6228, 0.0048], ["O", 0.3431, 0.8969, 0.2766], ["O", 0.4569, 0.8392, 0.0459], ["Sc", 0.7871, 0.5159, 0.4899], ["Sc", 0.7797, 0.9884, 0.2622], ["Sc", 0.6175, 0.3924, 0.7335], ["O", 0.4232, 0.3551, 0.0246], ["O", 0.6406, 0.5687, 0.8068], ["O", 0.5853, 0.0059, 0.84], ["O", 0.9798, 0.8007, 0.5703], ["Sc", 0.6485, 0.1044, 0.9752], ["O", 0.3394, 0.6496, 0.2368], ["O", 0.7812, 0.8169, 0.2078], ["Ti", 0.5733, 0.9851, 0.4391], ["Sc", 0.8535, 0.8029, 0.4464], ["O", 0.1414, 0.8942, 0.3987], ["O", 0.505, 0.3042, 0.4724], ["O", 0.7378, 0.9922, 0.0763], ["Ti", 0.4584, 0.1831, 0.5701], ["O", 0.8439, 0.1997, 0.3399], ["Sc", 0.6286, 0.6577, 0.6585], ["O", 0.3034, 0.6722, 0.72], ["O", 0.5867, 0.0294, 0.2767], ["Sc", 0.2978, 0.9708, 0.4355], ["O", 0.6319, 0.2643, 0.2146], ["O", 0.7752, 0.3407, 0.7822], ["O", 0.3751, 0.143, 0.1857], ["Ti", 0.2208, 0.2066, 0.2369], ["Sc", 0.2059, 0.7744, 0.2749], ["Sc", 0.9122, 0.0568, 0.0051], ["Sc", 0.0939, 0.445, 0.54], ["O", 0.9193, 0.9362, 0.361], ["O", 0.0036, 0.644, 0.7932], ["O", 0.1097, 0.6312, 0.5982], ["Ti", 0.9816, 0.2766, 0.3686], ["O", 0.4555, 0.8768, 0.4846], ["Sc", 0.4537, 0.9757, 0.1721], ["Ti", 0.0473, 0.9745, 0.2704], ["O", 0.2197, 0.4521, 0.1361], ["O", 0.6651, 0.7835, 0.9471], ["O", 0.7881, 0.6835, 0.5945], ["O", 0.8682, 0.3378, 0.139], ["O", 0.0745, 0.2804, 0.2374], ["O", 0.6071, 0.6068, 0.3976], ["O", 0.6543, 0.2738, 0.9847], ["O", 0.9115, 0.4209, 0.3681], ["Ti", 0.4447, 0.6966, 0.1182], ["Sc", 0.1654, 0.5835, 0.7733], ["O", 0.3261, 0.1839, 0.8624], ["O", 0.4426, 0.462, 0.7163], ["O", 0.472, 0.6792, 0.5795], ["O", 0.9331, 0.5055, 0.5878], ["O", 0.4173, 0.0993, 0.4226], ["Ti", 0.9949, 0.5688, 0.3183], ["O", 0.1675, 0.0852, 0.317], ["Sc", 0.5968, 0.3994, 0.0973], ["Ti", 0.1429, 0.78, 0.5185], ["O", 0.487, 0.4256, 0.2694], ["O", 0.9395, 0.0505, 0.1763], ["Ti", 0.7648, 0.3267, 0.273], ["O", 0.3826, 0.9204, 0.8343], ["O", 0.2342, 0.8823, 0.596], ["O", 0.5611, 0.5895, 0.0665], ["O", 0.0523, 0.2807, 0.5022], ["Ti", 0.3036, 0.4743, 0.0102], ["O", 0.9127, 0.8838, 0.9745], ["O", 0.315, 0.2364, 0.6048], ["Sc", 0.0501, 0.3265, 0.0641], ["O", 0.943, 0.4335, 0.9623], ["Ti", 0.5274, 0.8648, 0.8862], ["O", 0.6969, 0.3909, 0.4043], ["O", 0.1064, 0.8729, 0.1744], ["O", 0.9777, 0.215, 0.9657], ["O", 0.3903, 0.5174, 0.4572], ["O", 0.273, 0.7188, 0.4411], ["Ti", 0.4347, 0.0724, 0.7997], ["Sc", 0.6969, 0.6591, 0.2511], ["Ti", 0.9523, 0.6576, 0.6503], ["Sc", 0.4461, 0.7116, 0.3968], ["O", 0.2279, 0.4576, 0.6538], ["Sc", 0.2925, 0.4782, 0.302], ["O", 0.1327, 0.491, 0.3778], ["O", 0.6405, 0.4879, 0.5929], ["O", 0.0577, 0.7041, 0.3562], ["O", 0.4146, 0.032, 0.6537], ["O", 0.5428, 0.7863, 0.7546], ["Ti", 0.7926, 0.8293, 0.0457], ["Sc", 0.3909, 0.8331, 0.6615], ["O", 0.7971, 0.1352, 0.8996], ["O", 0.8044, 0.656, 0.0498], ["Ti", 0.3673, 0.5592, 0.6208], ["O", 0.4684, 0.0827, 0.0069], ["O", 0.9899, 0.5523, 0.1664]]}, "structure_after_r2scan": {"lattice_angstrom": [[11.506, -0.153, 0.713], [-0.153, 11.416, 0.26], [0.713, 0.26, 11.165]], "sites_fractional": [["O", 0.6021, 0.1005, 0.5241], ["Ti", 0.706, 0.63, 0.9135], ["O", 0.7468, 0.4803, 0.1807], ["O", 0.7104, 0.9028, 0.413], ["O", 0.5197, 0.2128, 0.7253], ["Ti", 0.5349, 0.4527, 0.4247], ["Ti", 0.881, 0.503, 0.0537], ["Ti", 0.8112, 0.344, 0.8664], ["Ti", 0.3844, 0.2143, 0.0326], ["O", 0.5529, 0.7561, 0.2529], ["Sc", 0.4847, 0.23, 0.3183], ["O", 0.1948, 0.4346, 0.9293], ["O", 0.7466, 0.4754, 0.9608], ["O", 0.2299, 0.2362, 0.087], ["O", 0.8466, 0.6201, 0.3336], ["O", 0.2964, 0.3044, 0.3549], ["Sc", 0.2281, 0.2879, 0.7982], ["O", 0.3802, 0.6308, 0.0126], ["O", 0.3561, 0.8951, 0.3006], ["O", 0.4826, 0.8492, 0.0578], ["Sc", 0.77, 0.5021, 0.473], ["Sc", 0.7899, 0.0041, 0.2524], ["Sc", 0.5829, 0.3777, 0.7548], ["O", 0.4397, 0.3711, 0.0186], ["O", 0.6, 0.5573, 0.8269], ["O", 0.6142, 0.0146, 0.8363], ["O", 0.9584, 0.7823, 0.5401], ["Sc", 0.6786, 0.1224, 0.9599], ["O", 0.3524, 0.6539, 0.2594], ["O", 0.7978, 0.8228, 0.1978], ["Ti", 0.5728, 0.9847, 0.4415], ["Sc", 0.8483, 0.7912, 0.4077], ["O", 0.1383, 0.879, 0.418], ["O", 0.4813, 0.3025, 0.4839], ["O", 0.7694, 0.0118, 0.0627], ["Ti", 0.4341, 0.1765, 0.587], ["O", 0.8281, 0.1792, 0.3152], ["Sc", 0.6079, 0.6441, 0.661], ["O", 0.2656, 0.6354, 0.7637], ["O", 0.5911, 0.0407, 0.2746], ["Sc", 0.2878, 0.968, 0.4544], ["O", 0.6393, 0.2647, 0.1792], ["O", 0.7716, 0.3724, 0.7261], ["O", 0.3832, 0.1524, 0.2001], ["Ti", 0.2248, 0.2172, 0.2594], ["Sc", 0.2158, 0.7772, 0.2873], ["Sc", 0.9581, 0.0838, 0.9724], ["Sc", 0.0636, 0.4181, 0.5501], ["O", 0.928, 0.9405, 0.3375], ["O", 0.814, 0.6669, 0.7849], ["O", 0.0553, 0.6557, 0.6819], ["Ti", 0.9576, 0.2557, 0.3718], ["O", 0.4506, 0.8691, 0.504], ["Sc", 0.4669, 0.9823, 0.1779], ["Ti", 0.068, 0.9867, 0.2517], ["O", 0.2497, 0.4624, 0.1575], ["O", 0.6909, 0.7987, 0.945], ["O", 0.7609, 0.6722, 0.5541], ["O", 0.8866, 0.3298, 0.101], ["O", 0.0741, 0.2816, 0.2476], ["O", 0.6097, 0.6004, 0.3937], ["O", 0.6469, 0.2965, 0.9245], ["O", 0.8976, 0.3995, 0.3538], ["Ti", 0.4696, 0.7008, 0.1301], ["Sc", 0.1112, 0.5488, 0.8121], ["O", 0.3369, 0.1748, 0.887], ["O", 0.3973, 0.4286, 0.7514], ["O", 0.4477, 0.6674, 0.6092], ["O", 0.92, 0.514, 0.5621], ["O", 0.4074, 0.0984, 0.4387], ["Ti", 0.0034, 0.5527, 0.2933], ["O", 0.1662, 0.0841, 0.338], ["Sc", 0.6006, 0.4159, 0.0855], ["Ti", 0.133, 0.7754, 0.5566], ["O", 0.4903, 0.4235, 0.2703], ["O", 0.9898, 0.0714, 0.1427], ["Ti", 0.7675, 0.3205, 0.2462], ["O", 0.4037, 0.9122, 0.863], ["O", 0.2276, 0.8756, 0.6244], ["O", 0.5948, 0.6048, 0.0829], ["O", 0.0087, 0.2609, 0.5148], ["Ti", 0.3201, 0.4866, 0.0119], ["O", 0.9469, 0.9086, 0.9475], ["O", 0.2888, 0.2158, 0.6489], ["Sc", 0.0757, 0.3283, 0.0566], ["O", 0.9578, 0.4565, 0.8996], ["Ti", 0.554, 0.8678, 0.8848], ["O", 0.6815, 0.3745, 0.3863], ["O", 0.1581, 0.8916, 0.1682], ["O", 0.0822, 0.2203, 0.9144], ["O", 0.3817, 0.5149, 0.4763], ["O", 0.2469, 0.6975, 0.472], ["Ti", 0.4547, 0.0747, 0.8162], ["Sc", 0.7036, 0.657, 0.2256], ["Ti", 0.9013, 0.6565, 0.6381], ["Sc", 0.442, 0.709, 0.4152], ["O", 0.1731, 0.4389, 0.6828], ["Sc", 0.2972, 0.4816, 0.3244], ["O", 0.1204, 0.4863, 0.3881], ["O", 0.6104, 0.4746, 0.5936], ["O", 0.0597, 0.6933, 0.2945], ["O", 0.4133, 0.0223, 0.6756], ["O", 0.5596, 0.7929, 0.7463], ["Ti", 0.8203, 0.8433, 0.0293], ["Sc", 0.3888, 0.8348, 0.6904], ["O", 0.8412, 0.1843, 0.8889], ["O", 0.8332, 0.6638, 0.0377], ["Ti", 0.339, 0.5368, 0.6575], ["O", 0.4958, 0.096, 0.0109], ["O", 0.0151, 0.5176, 0.1314]]}, "run_times": ["r²SCAN and HSE06 on the channel's crystal in our DFT code (4 atoms): 11 s on 16 vCPUs (Intel Xeon).", "melt, quench and vibrations of the glass with PET-MAD, 6 runs (110 atoms): 2,311 to 3,301 s each on 4 vCPUs (AMD EPYC).", "r²SCAN relaxation of the glass in our DFT code, 6 runs (110 atoms): 186 to 826 s each on 16 vCPUs (AMD EPYC, Intel Xeon).", "levels of the glass in our DFT code, once with HSE06 and twice with dielectric-dependent PBE0, 6 runs (110 atoms): 238 to 871 s each on 16 vCPUs (AMD EPYC, Intel Xeon).", "melt and quench of the insulator on the channel with PET-MAD, 10 runs (287 atoms): 750 to 1,687 s each on 16 vCPUs (AMD EPYC, Intel Xeon).", "r²SCAN relaxation of the stack in our DFT code, 10 runs (377 atoms): 358 to 1,179 s each on 16 vCPUs (AMD EPYC, Intel Xeon)."]}